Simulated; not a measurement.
{"formula": "IrAs2", "space_group": "P2_1/c", "property": "the paramagnet's gap, local moments and mass enhancement, from its d electrons' repulsion", "method": {"name": "DFT+DMFT, starting from the crystal as relaxed in r²SCAN", "program": "w2dynamics 1.1.5; Quantum ESPRESSO 7.5; TRIQS 4.0.2", "settings": {"double_counting": "fixed", "bands": "pbesol", "kelvin": 600, "anion_u": true}, "run_in": "PBEsol+DMFT at 600 K with a fixed double counting", "by_quantity": ["band gap: PBEsol+DMFT at 600 K with a fixed double counting, paramagnetic"], "in_general": "Dynamical mean-field theory solves open d shells' density–density repulsion by quantum Monte Carlo, without magnetic order, spin–orbit coupling or correlations between atoms. It starts from DFT, with a fixed U lowering anions' p levels. U is from linear response (±0.5 eV), and J 70% of the atom's. Gaps are mostly within 1 eV of measurement (Fe₂O₃'s is nearly doubled), γ within about threefold. Some Mott insulators stay metallic. This calculation starts from PBEsol's bands. In our tests its gaps on r²SCAN's and PBEsol's bands differed by up to about 0.8 eV, either way. On r²SCAN's its γ was lower in 9 of 10 metals, typically by 15%, and so further below measurement in 8. On r²SCAN's bands over a third of the high-spin oxides of Mn, Fe and Co didn't settle, and so got no values. On PBEsol's, the fluoride MnF₂'s gap is 2 to 4 eV too narrow. Quantum ESPRESSO gives the bands and U. TRIQS gives the orbitals and lattice sums, and w2dynamics the Monte Carlo, which TRIQS repeats. Our own scripts run the loop, fit the self-energy, and derive gaps, masses and γ.", "caveats": ["A broad band may give none, though it holds many states. The gap is found from a self-energy that is continued from imaginary frequencies, so gaps that differ by under about 0.4 eV may differ only by noise.", "Hund's coupling, the double counting and the use of a U on anions were chosen here to suit measured gaps, masses and heat capacities, perhaps including this crystal's."]}, "values": {"paramagnet's_state_by_DMFT_(insulator_semimetal_bad_metal_damped_metal_or_Fermi_liquid)": "insulator", "paramagnet's_gap_by_DMFT_in_eV": 0.8, "magnetic_ions'_share_of_the_states_at_the_poorer_edge_of_the_gap_by_DMFT_taken_as_0_if_there_is_no_gap_or_a_wide_band_sets_it_in_%": 0, "mass_enhancement_by_DMFT": null, "electronic_heat_capacity_coefficient_γ_by_DMFT_per_formula_unit_in_mJ/(mol_K²)": null, "paramagnet's_largest_lasting_local_moment_along_one_axis_by_DMFT_in_μB": 0.0, "largest_instantaneous_local_moment_along_one_axis_by_DMFT_in_μB": 1.26}, "structure": {"cell": {"a": 6.09, "b": 6.097, "c": 6.189, "beta": 112.89}, "sites": [["Ir", "4e", 0.2275, 0.0004, 0.2085], ["As", "4e", 0.1616, 0.1291, 0.8161], ["As", "4e", 0.3456, 0.6256, 0.1265]], "relaxed_in": "r²SCAN", "starting_structure": "a measured one from the Crystallography Open Database"}, "notes_on_the_results": {"notes": ["DFT+DMFT of the paramagnet at 600 K, by w2dynamics and TRIQS on Quantum ESPRESSO's PBEsol bands without spin. The p levels are lowered by a fixed U, from linear response in other compounds: 2 eV on As. The d shells have U from linear response and J at 70% of the free atom's: 4.4 and 0.60 eV for Ir. Spin–orbit coupling is left out, though in Ir it can decide the state. The double counting is fixed at the bands' own d counts, which holds the shells near those, in place of the density's feedback.", "The paramagnet is an insulator, with a gap of 0.8 eV, where the bands have a gap of 0.8 eV. In their nearest 0.5 eV, the main bodies of states are 24% Ir d on the filled side and 44% Ir d on the empty one. They begin 0.3 eV further apart than the gap's edges, so the few states that set it may be of another kind.", "Ir's d shell holds 8.09 electrons with its share of the bonds (8.02 in the bands), and that number fluctuates by ±0.93. Electrons in each orbital: eg 1.36; eg 1.36; t₂g 1.68; t₂g 1.84; t₂g 1.85.", "Ir's moment is 1.26 μB at any instant, as a root mean square along one axis, and 0.03 μB of that lasts rather than being screened. Its d states peak at about −2.7 and +2.1 eV from the middle of the gap. Peaks that lie over 1 eV away are rough, and may merge. A broad band may give none, though it holds many states. The gap is found from a self-energy that is continued from imaginary frequencies, so gaps that differ by under about 0.4 eV may differ only by noise."], "on_the_method": {"caveats": ["In their nearest 0.5 eV, the main bodies of states are 24% Ir d on the filled side and 44% Ir d on the empty one. They begin 0.3 eV further apart than the gap's edges, so the few states that set it may be of another kind."]}}, "run_times": {"this_calculation": ["Quantum ESPRESSO, DFPT@PBEsol linear-response Hubbard U with its ground state (12 atoms, 1 perturbed atom, coarse k- and q-meshes): 2.3 min on 16 vCPUs (AMD EPYC)."]}}